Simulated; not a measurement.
{"formula": "K2Mg3Br8", "space_group": "C2/m", "property": "refractive index and optical absorption", "method": {"name": "r²SCAN+rVV10 by independent particles, moved to HSE06's gap, without excitons, local fields, phonons or spin–orbit coupling", "program": "dft", "known_error": "In our tests on 54 crystals with direct gaps over 1.2 eV, it missed the refractive index measured below the gap by 3% on average, while Abbe numbers were about a quarter too high, and absorption near the edge was often only half the measured."}, "notes": ["The onsets rest on HSE06's gap, which is too narrow in such halides, and leave out excitons, which lower a real edge and so take back part of that error. In our tests on five, that gap lay from 1.5 eV under the measured edge of absorption to 0.3 above it.", "The remaining notes are on the crystal's structure and ground state.", "The gap of a halide in r²SCAN+rVV10 is typically 25 to 35% too narrow, by our tests."], "caution": "Some of these results are doubtful; see the notes after them.", "structure": {"cell": {"a": 15.626, "b": 7.876, "c": 6.827, "beta": 107.53}, "sites": [["K", "4i", 0.2606, 0, 0.8329], ["Mg", "2a", 0, 0, 0], ["Mg", "4h", 0, 0.2609, 0.5], ["Br", "4i", 0.0997, 0, 0.3997], ["Br", "4i", 0.392, 0, 0.5548], ["Br", "8j", 0.0978, 0.2363, 0.893]], "relaxed_in": "r²SCAN+rVV10", "starting_structure": "a calculated one from the Alexandria database"}, "values": {"refractive_index_at_long_wavelengths": 1.72, "electronic_permittivity": 2.96, "refractive_index_at_589_nm": 1.75, "birefringence_at_long_wavelengths": 0.004, "birefringence_at_589_nm": 0.005, "abbe_number": 38, "onset_of_direct_absorption_at_1_per_μm_eV": 5.36, "onset_above_band_gap_eV": 0.09, "onset_of_direct_absorption_at_10_per_μm_eV": 6.34, "direct_absorption_at_589_nm_per_μm": 0, "efficiency_of_an_ideal_solar_cell_0.5_μm_thick_by_direct_absorption_percent": 0.0}, "ground_state": {"method": "r²SCAN+rVV10", "program": "dft", "energy_above_hull_meV_per_atom": 32, "magnetic_order": "none"}, "notes_on_the_results": {"notes": ["Every transition is moved up by 0.57 eV, which makes the least direct gap 5.33 eV, as in HSE06. The band gap in HSE06 is 5.27 eV, and without phonons nothing is absorbed between the two.", "The transition across r²SCAN+rVV10's least direct gap, at Γ, is allowed: its Kane energy 2|p|²/m is 4.56 eV, as a mean over polarisations. That is summed over the 2 transitions within about 0.03 eV of the lowest.", "Some polarisation reaches 1 per μm at 5.34 eV, and at 5.64 eV all of them do, a spread of 0.30 eV. The first polarisation lies along b and the last nearly perpendicular to the bc plane, 90° apart.", "Up to 12 eV, the mean ε₂, smoothed by 0.1 eV, has a peak of 6.0 at 9.2 eV.", "Spin–orbit coupling, which is left out, narrows the band gap by 0.09 eV, and may move the onsets by as much."]}, "run_times": {"this_property": ["HSE06 single point with band energies (13 atoms, 16 k-points, bands at 6 k-points): 9 s on 16 vCPUs (AMD EPYC).", "r²SCAN+rVV10 single point with independent-particle optics (13 atoms, 48 k-points, 24-point k-mesh for the optics, 122 bands, k·p interpolation between the k-points): 89 s on 4 vCPUs (Intel Xeon).", "r²SCAN+rVV10 single point with independent-particle optics (13 atoms, 48 k-points, 1 k-point for the optics, 39 empty bands): 55 s on 4 vCPUs (Intel Xeon).", "Together these used 12 vCPU-minutes."]}}